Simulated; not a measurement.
{"formula": "Nb6VRh", "space_group": "Pm-3", "property": "magnetocrystalline anisotropy and orbital moments", "method": {"name": "r²SCAN with spin–orbit coupling, by second variation with a local stand-in for r²SCAN's exchange–correlation kernel in the spins' response", "program": "dft", "known_error": "We haven't tested its orbital moments against measurements."}, "notes": ["Orbital moments are means over a site's atoms, within atomic spheres, in second variation, and positive where parallel to the atom's spin.", "The finest k-mesh has 250 points, with 85 empty bands and a smearing of 0.1 eV.", "The remaining notes are on the crystal's structure and ground state.", "r²SCAN can give a metal moments that are too large, or that the real one lacks, and can choose the wrong order."], "values": {"anisotropy_constant_MJ_per_m3": null, "spin_magnetisation_T": 0.16, "orbital_moments_μB": {"spins along a": {"V": -0.046}}}, "structure": {"cell": {"a": 5.161}, "sites": [["Nb", "6f", 0.2499, 0, 0.5], ["V", "1a", 0, 0, 0], ["Rh", "1b", 0.5, 0.5, 0.5]], "relaxed_in": "r²SCAN", "starting_structure": "a calculated one from the Alexandria database"}, "ground_state": {"method": "r²SCAN", "program": "dft", "energy_above_hull_meV_per_atom": 35, "magnetic_order": "ferromagnetic"}, "notes_on_the_results": {"notes": ["Spin–orbit coupling is added to the collinear state by second variation. In r²SCAN the spin moments within atomic spheres are V 1.48 μB.", "The crystal and its order are cubic, so to second order in the coupling no direction is favoured. The fourth-order constant that is left isn't calculated. In a metal it is usually some hundredths of a MJ/m³, but can be much more where an atom has a large orbital moment."]}, "run_times": {"this_property": ["r²SCAN single point with force-theorem magnetic anisotropy (8 atoms, 250 k-points, spin-polarised): 69 s on 4 vCPUs (Intel Xeon)."]}}